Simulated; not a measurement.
{"formula": "In2O3", "space_group": "Pnma", "property": "spin–orbit splittings at the band edges", "method": {"name": "r²SCAN with spin–orbit coupling", "program": "dft", "known_error": "In our tests on 11 semiconductors with no atom heavier than tellurium, r²SCAN's split-off energies were typically 5% under the measured ones (in Carrier and Wei, arXiv:cond-mat/0403409), while its gaps are usually too narrow, and its spin splittings have had only one test against measurement (Sakano et al., arXiv:1205.3005)."}, "notes": ["The bands, and so the gap, were made self-consistent with spin–orbit coupling, with no atom moved.", "The crystal has an inversion, which with time reversal keeps every level twofold, so no band's spins are split.", "Coordinates of k are in the reciprocal axes of the conventional cell.", "The remaining notes are on the crystal's structure and ground state.", "The gap of an oxide of Zn, Cd, In or tetravalent Sn in r²SCAN is often half the real one."], "caution": "The crystal's structure or ground state is in some doubt; see the notes after the results.", "values": {"r²SCAN_gap_without_the_coupling_eV": 0.9, "r²SCAN_gap_with_the_coupling_eV": 0.9, "valence_top_at": "zone-boundary point k = (0, 0.5, 0)", "conduction_bottom_at": "Γ", "valence_spin_splitting_meV": 0, "valence_spin_splitting_coefficient_α_eV_Å": 0, "conduction_spin_splitting_meV": 0, "conduction_spin_splitting_coefficient_α_eV_Å": 0}, "measured": ["Measured on In2O3 (bixbyite): band gap 2.7 eV (approximate, at zone centre, ARPES).", "Measured on In2O3 (cubic bixbyite, Ia-3): band gap 2.7 eV (single crystal, photoemission).", "Measured on In2O3 (bixbyite, Ia-3): optical gap 3.71 eV."], "structure": {"cell": {"a": 5.733, "b": 3.162, "c": 13.083}, "sites": [["In", "4c", 0.2022, 0.25, 0.1863], ["In", "4c", 0.2607, 0.25, 0.9465], ["O", "4c", 0.0181, 0.25, 0.4078], ["O", "4c", 0.1505, 0.25, 0.7766], ["O", "4c", 0.3802, 0.25, 0.5669]], "relaxed_in": "r²SCAN", "starting_structure": "a calculated one from the Open Quantum Materials Database"}, "ground_state": {"method": "r²SCAN", "program": "dft", "energy_above_hull_meV_per_atom": 223, "magnetic_order": "none"}, "notes_on_the_results": {"notes": ["Without the coupling, neither edge is a threefold level that lies clear of the other bands, so no split-off energy is given.", "The remaining notes are on the crystal's structure and ground state.", "The crystal lies 223 meV per atom above another structure of this formula, a measured one (COD 2310009) in space group Ia-3."]}, "run_times": {"this_property": ["r²SCAN+SOC single point with band energies (20 atoms, 64 k-points, with a search for the band edges over many further k-points): 16 s on 16 vCPUs (AMD EPYC)."]}}